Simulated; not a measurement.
{"formula": "ScZr2Cu3Al3", "space_group": "Amm2", "property": "surface energy and work function", "of": {"face": "(0 1 0)", "terminations": ["half a plane of ScCuAl, with Al at 1.41 Å beneath it as cut", "half a plane of ScCuAl, with Al at 1.41 Å beneath it as cut"]}, "method": {"name": "r²SCAN on a slab", "program": "dft", "known_error": "In our r²SCAN tests, work functions were 0.2 eV too low on average and up to 0.7 (37 faces of 16 crystals), and five elements' mean surface energies within 21% of measurement; compounds' are untested."}, "notes": ["The surface stress is rough: in our test on one face of a metal, it went from 0.8 to 1.9 N/m with the mesh and the thickness.", "The cut leaves half of one plane on each side, and a face that ends in a whole plane can have very different values.", "The slab's two sides end in the same planes, but their atoms may lie differently, so its energy and stress are their means, and any pair of numbers has one for each.", "The slab is bare and stoichiometric. A learned potential (PET-OMat) chose its cut and starting positions, from which r²SCAN relaxed it, with its middle held. A reconstruction may have been missed, and no other thickness was tried."], "values": {"mean_surface_energy_J_per_m2": 1.99, "work_function_eV": [3.94, 3.94], "mean_tensile_surface_stress_averaged_over_directions_N_per_m": 1.2, "outer_atoms_move_out_from_slab_middle_A": [{"Sc": -0.24, "Cu": -0.13, "Al": -0.12}, {"Cu": -0.13, "Al": -0.12, "Sc": -0.24}]}, "structure": {"cell": {"a": 3.947, "b": 11.349, "c": 6.632}, "sites": [["Sc", "2a", 0, 0, 0], ["Zr", "4d", 0, 0.2088, 0.375], ["Cu", "2a", 0, 0, 0.5872], ["Cu", "4e", 0.5, 0.1658, 0.0819], ["Al", "2b", 0.5, 0, 0.34], ["Al", "4e", 0.5, 0.1241, 0.7039]], "relaxed_in": "r²SCAN", "starting_structure": "a calculated one from the Open Quantum Materials Database", "slab": {"atoms": 54, "thickness_A": 17.0, "surface_cell": {"a": 3.95, "b": 13.26, "gamma": 90.0}}}, "ground_state": {"method": "r²SCAN", "program": "dft", "energy_above_hull_meV_per_atom": 0, "magnetic_order": "none"}, "notes_on_the_results": {"notes": ["The cut breaks 11.5 Cu–Al (2.54 Å), 11.5 Sc–Cu (2.74 to 2.78 Å), 7.6 Al–Al (2.79 to 2.82 Å), 7.6 Sc–Al (3.12 Å), 7.6 Sc–Zr (3.41 to 3.44 Å), 7.6 Zr–Al (3.09 Å) and 3.8 Zr–Cu (2.76 Å) bonds per nm², for the two new faces together.", "Another cut of this face gives 1.96 J/m², as the mean of its two sides."]}, "run_times": {"this_property": ["The learned potential PET-OMat, first guess at the structure, which DFT may not use (9 atoms): 10 s on 4 vCPUs (AMD EPYC).", "The learned potential PET-OMat, screening and relaxations of candidate slabs, 3 runs (at most 112 atoms): from 47 s (1 face) to 4.7 min (12 faces) on 16 vCPUs, summing to 6.4 min.", "r²SCAN relaxation in a fixed cell, 5 runs (cell with vacuum): from 47 s (27 atoms, 60 k-points, 5 steps) to 2.5 min (54 atoms, 30 k-points, 5 steps) on 16 vCPUs, summing to 6.9 min.", "r²SCAN single point, 9 runs: from 33 s (9 atoms, 1,512 k-points) to 3.8 min (54 atoms, 70 k-points, cell with vacuum) on 16 vCPUs, summing to 11 min.", "Together these used 6.5 vCPU-hours.", "These runs were for 5 cuts of its faces together."]}}